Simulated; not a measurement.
{"formula": "La3Ir2Cu4", "space_group": "C2/m", "property": "electric field gradients and quadrupole couplings", "method": {"name": "r²SCAN", "program": "dft", "known_error": "These runs use's own PAW data, which differ from the ground state's."}, "notes": ["The gradients are for atoms at rest. Vzz is the tensor's principal value of largest size. A coupling is the size of eQVzz/h, for the isotope's tabulated quadrupole moment Q (Stone, IAEA, INDC(NDS)-0833, 2021). A site's number counts its element's sites in the structure's order.", "Spin–orbit coupling is left out, which can move the gradients at and beside Ir. In our tests it moved some heavy elements' by next to nothing, and Bi's in Bi₂Se₃ by over half."], "structure": {"cell": {"a": 11.066, "b": 4.217, "c": 8.417, "beta": 106.85}, "sites": [["La", "2a", 0, 0, 0], ["La", "4i", 0.3222, 0, 0.3466], ["Ir", "4i", 0.3894, 0, 0.7272], ["Cu", "4i", 0.0399, 0, 0.3813], ["Cu", "4i", 0.2753, 0, 0.9445]], "relaxed_in": "r²SCAN", "starting_structure": "a calculated one from the Alexandria database"}, "values": {"sites": {"La1": {"Vzz_1e21_V_per_m2": -5.67, "asymmetry": 0.52, "isotope": "139La", "quadrupole_coupling_size_MHz": 28.2, "highest_NQR_line_MHz": 5.88}, "La2": {"Vzz_1e21_V_per_m2": -5.42, "asymmetry": 0.2, "isotope": "139La", "quadrupole_coupling_size_MHz": 27.0, "highest_NQR_line_MHz": 5.76}, "Ir": {"Vzz_1e21_V_per_m2": 22.5, "asymmetry": 0.46, "Vzz_axis": "at 82° to its shortest bond (to Cu)", "isotope": "191Ir", "quadrupole_coupling_size_MHz": 444, "highest_NQR_line_MHz": 230}, "Cu1": {"Vzz_1e21_V_per_m2": 6.03, "asymmetry": 0.08, "isotope": "63Cu", "quadrupole_coupling_size_MHz": 32.1, "highest_NQR_line_MHz": 16.1}, "Cu2": {"Vzz_1e21_V_per_m2": 5.51, "asymmetry": 0.63, "isotope": "63Cu", "quadrupole_coupling_size_MHz": 29.3, "highest_NQR_line_MHz": 15.6}}}, "ground_state": {"method": "r²SCAN", "program": "dft", "energy_above_hull_meV_per_atom": 44, "magnetic_order": "none"}, "notes_on_the_results": {"notes": ["By Löwdin's projections in the DFT code, Ir's d orbitals hold 8.28 electrons, and dxy + dx²−y² − (dxz + dyz)/2 − dz² is −0.03, with z along the axis of Vzz. These counts move charge from anions to cations, so they compare only between sites with like neighbours, and to about 0.03 electron. A positive imbalance makes Vzz more positive, but uneven p orbitals, which aren't counted, often outweigh it.", "The gradient at Ir is less sure than the known error says.", "At La1, La2, Cu1 and Cu2, a coarser mesh of k-points may change the gradient by up to a quarter, or by 0.04 × 10²¹ V/m² where it is small."]}, "run_times": {"this_property": ["r²SCAN single point with electric field gradients (9 atoms, 2,304 k-points): 1.9 min on 16 vCPUs (Intel Xeon).", "r²SCAN single point with electric field gradients on a coarser k-mesh as a check (9 atoms, 1,152 k-points): 2.5 min on 4 vCPUs (Intel Xeon).", "r²SCAN single point (9 atoms, 480 k-points): 24 s on 16 vCPUs (AMD EPYC).", "Together these used 47 vCPU-minutes."]}}